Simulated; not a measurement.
{"formula": "HgI2", "space_group": "Cmc2_1", "property": "band gap", "method": {"name": "HSE06, without phonons or spin–orbit coupling, but for the values that name the coupling", "program": "dft", "known_error": ""}, "notes": ["HSE06's band edges were sought on its k-mesh, at points where the ground state's bands lie at or near their edges, and where its own levels pointed to a narrower gap. So a place that symmetry doesn't fix is usually taken from those bands, and is only rough.", "The change that spin–orbit coupling makes to the gap is from HSE06 made self-consistent with it.", "Coordinates of k are in the reciprocal axes of the conventional cell."], "structure": {"cell": {"a": 4.594, "b": 7.441, "c": 13.777}, "sites": [["Hg", "4a", 0, 0.1531, 0], ["I", "4a", 0, 0.1049, 0.3664], ["I", "4a", 0, 0.4118, 0.1335]], "relaxed_in": "r²SCAN+rVV10", "starting_structure": "a measured one from the Crystallography Open Database"}, "values": {"band_gap_eV": 2.71, "gap_type": "indirect", "valence_top_at": "near k = (0, 0, 0.33)", "conduction_bottom_at": "zone-boundary point k = (0, 1, 0)", "least_direct_gap_eV": 2.96, "least_direct_gap_at": "near k = (0, 0.88, 0)", "band_gap_with_spin_orbit_eV": 2.48, "least_direct_gap_with_spin_orbit_eV": 2.67}, "measured": ["Measured: band gap 2.39 eV (β).", "Measured on HgI2 (P42/nmc): band gap 2.15 eV (298 K).", "Measured on HgI2 (red tetragonal, P42/nmc): band gap 2.1 eV (300 K).", "Measured on HgI2 (P42/nmc): band gap 2.14 eV (300 K)."], "ground_state": {"method": "r²SCAN+rVV10", "program": "dft", "energy_above_hull_meV_per_atom": 0, "band_gap_eV": 2.07, "band_gap_with_spin_orbit_eV": 1.85, "magnetic_order": "none"}, "run_times": {"this_property": ["HSE06 single point with band energies, 2 runs (6 atoms): 15 s (16 k-points, bands at 3 k-points) and 27 s (42 k-points, bands at 8 k-points) on 16 vCPUs (Intel Xeon).", "HSE06+SOC single point with band energies (6 atoms, 16 k-points, bands at 3 k-points): 2.0 min on 16 vCPUs (Intel Xeon).", "Together these used 43 vCPU-minutes."]}}